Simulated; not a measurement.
{"formula": "Pu2O5", "space_group": "C2/c", "property": "relaxed structure and formation energy", "method": {"name": "r²SCAN", "program": "dft", "known_error": "On compounds of Pa to Cm in our tests, with or without rVV10, it missed over 50 measured formation enthalpies by 0.07 to 0.08 eV per atom and 147 volumes by 2.2% on average."}, "notes": ["A learned potential took the relaxation's first steps, and DFT finished it. No distortion of lower symmetry was looked for, except any that an order of spins or orbitals brings, so the crystal may be unstable against one.", "The values with spin–orbit coupling rest on a further run, with no atom moved and the spins started along c. All the others leave it out. With Pa to Cm we haven't tested the coupling's effect on the formation energy against measurement, and it can differ much between functionals and between programs.", "The hull is built from a list of measured and predicted phases of these elements, in the same method. Most of those were relaxed by a learned potential and then loosely by DFT, which in a few left the potential's cell as it was.", "In our tests the cohesive energies of Th to Cm missed by up to 1 eV per atom.", "The density takes Pu's mass number as 244.", "A label such as Pu1 counts that element's sites, in the structure's order.", "Our list of phases has no other structure of this formula, so none was compared.", "A partly filled 5f shell has several states in r²SCAN, and a calculation can end in one that is up to 0.1 eV per atom above the lowest, with another gap and another ranking of the magnetic orders.", "The moments on plutonium are the spins alone, without the orbital moment, which opposes the spin and is usually as large or larger. The real moments on plutonium, and their order, may be quite different, or they may vanish.", "Plutonium has no stable isotope, so this crystal is radioactive.", "With spin–orbit coupling a gap in r²SCAN is usually too narrow, so it needn't be nearer the real one than the gap without.", "r²SCAN can choose the wrong magnetic order, or give one to a crystal that really has none."], "caution": "Some of these results are doubtful; see the notes after them.", "structure": {"cell": {"a": 9.268, "b": 6.542, "c": 8.181, "beta": 115.5}, "sites": [["Pu", "4a", 0, 0, 0], ["Pu", "4e", 0, 0.4582, 0.25], ["O", "4e", 0, 0.0929, 0.25], ["O", "8f", 0.0104, 0.2944, 0.9713], ["O", "8f", 0.2199, 0.4623, 0.3561]], "relaxed_in": "r²SCAN", "before_relaxation": {"source": "a guess, made by putting other elements into another crystal's structure, and relaxing or resizing it with learned potentials", "space_group": "C2/c", "cell": {"a": 9.296, "b": 6.593, "c": 8.125, "beta": 115.82}, "sites": [["Pu", "4a", 0, 0, 0], ["Pu", "4e", 0, 0.4606, 0.25], ["O", "4e", 0, 0.0969, 0.25], ["O", "8f", 0.0085, 0.296, 0.9685], ["O", "8f", 0.222, 0.466, 0.3578]]}}, "values": {"formation_energy_eV_per_atom": -3.042, "energy_above_hull_meV_per_atom": 31, "cohesive_energy_eV_per_atom": 6.0, "band_gap_eV": 0.58, "gap_is_direct": false, "least_direct_gap_eV": 0.63, "density_g_per_cm3": 8.43, "volume_Å3_per_atom": 15.99, "magnetic_order": "ferromagnetic", "kind_of_order_is_decided_in_this_method": false, "net_moment_μB_per_formula_unit": 6.0, "formation_energy_with_spin_orbit_eV_per_atom": -3.11, "band_gap_with_spin_orbit_eV": 0.46, "dimensions_of_bonding": 3, "is_polar": false, "nearest_neighbours_Å": {"Pu–O": 1.84}, "neighbours": {"Pu1": "6 O (2 at 1.95, 2 at 2.13 and 2 at 2.36 Å) [PuO₆ octahedron, uneven bonds, angles 82 to 98°]", "Pu2": "7 O (2 at 1.84 and 5 at 2.39 to 2.56 Å, the nearest two 178° apart) [distorted PuO₇ pentagonal bipyramid]", "O1": "3 Pu (2 at 2.13 and 1 at 2.39 Å, the nearest two 147° apart)", "O2": "3 Pu (1 at 1.95, 1 at 2.40 and 1 at 2.56 Å)", "O3": "2 Pu at 1.84 and 2.36 Å (175° apart)"}, "shortest_distances_of_other_pairs_Å": {"Pu–Pu": 3.63}, "lowest_mixture_of_other_formulas": [{"formula": "PuO2", "space_group": "Fm-3m", "share_of_atoms": 0.857, "formation_energy_eV_per_atom": -3.581, "structure_is_from": "the Materials Project"}, {"formula": "O2", "space_group": "C2/m", "share_of_atoms": 0.143, "formation_energy_eV_per_atom": -0.028, "structure_is_from": "the Materials Project"}], "energy_above_that_mixture_meV_per_atom": 31}, "notes_on_the_results": {"notes": ["Another state ties with parallel spins, which are shown by convention.", "Through its 6 O, Pu1 shares edges with 2 Pu, and corners with 6 Pu (Pu–O–Pu 140 to 175°). Through its 7 O, Pu2 shares edges with 4 Pu, and corners with 4 Pu.", "The formation energy is relative to distorted δ-Pu (not its usual form, antiferromagnetic in r²SCAN, unlike the real metal) and O₂ molecules.", "The relaxed crystal is itself among the listed phases, one built by analogy.", "The magnetic order is undecided, since the lowest states are too close to rank with confidence.", "The gap depends on the order: in r²SCAN and on the same k-points, another state, with opposed spins and no net moment, has a gap that is 0.34 eV wider.", "The band gap is indirect, from Γ to a point near k = (0.56, 0, −0.04). Both edges of the gap belong to the majority spin. The least direct gap within one spin lies at Γ. r²SCAN puts the filled 5f levels of plutonium too high and the empty ones too low, so the real gap may be much wider than r²SCAN's, as it was by 1.5 to 2 eV in our tests of three dioxides. Here k is in the reciprocal axes of the conventional cell.", "Spin–orbit coupling changes the gap by at most a third, and on average narrows the direct gaps by under a third of the least one, so the bands are taken not to be inverted by it."]}, "run_times": {"relaxation_and_ground_state": ["The learned potential PET-OMat, first guess at the structure, which DFT may not use (14 atoms): 8 s on 4 vCPUs (Intel Xeon).", "r²SCAN single point, 5 runs (14 atoms): from 36 s (75 k-points, light settings) to 93 s (75 k-points, spin-polarised, light settings) on 4 vCPUs (AMD EPYC), summing to 4.8 min.", "r²SCAN single point, 30 runs (spin-polarised): from 22 s (14 atoms, 96 k-points, light settings) to 5.1 min (28 atoms, 120 k-points) on 16 vCPUs (AMD EPYC), summing to 50 min.", "r²SCAN single point (56 atoms, 32 k-points, spin-polarised, light settings): 6.1 min on 32 vCPUs (AMD EPYC).", "r²SCAN relaxation, 3 runs (spin-polarised): from 2.0 min (28 atoms, 48 k-points, 6 steps) to 9.3 min (28 atoms, 120 k-points, 5 steps) on 16 vCPUs (AMD EPYC), summing to 14 min.", "r²SCAN single point with band energies, 3 runs (14 atoms, spin-polarised): from 32 s (63 k-points, bands at 18 k-points) to 91 s (240 k-points, bands at 161 k-points) on 16 vCPUs (AMD EPYC), summing to 3.1 min.", "r²SCAN+SOC single point with band energies, 2 runs (14 atoms, 63 k-points): 3.3 min (bands at 18 k-points) and 9.3 min (with a search for the band edges over many further k-points) on 16 vCPUs (AMD EPYC).", "Together these used 25 vCPU-hours."]}}